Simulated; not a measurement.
{"formula": "Cu3AsO4", "space_group": "I-42m", "property": "dielectric response", "method": {"name": "r²SCAN perturbation theory, at 0 K", "program": "dft", "known_error": "In our tests against measurements, in r²SCAN, electronic permittivities were typically 5% off (81 crystals)."}, "notes": ["HSE06, or a U, can also open a gap in a crystal that is really a metal, and an insulator's response then doesn't apply to it.", "The remaining notes are on the crystal's structure and ground state.", "r²SCAN binds monovalent Cu in oxides too weakly against divalent Cu and the metal, by about 0.1 eV for each Cu atom in our test against measurement. So it makes Cu₂O unstable against CuO and Cu, though the real one is stable.", "r²SCAN puts Cu's and Ag's filled d levels too high, so such a compound's gap is typically 0.8 to 1.5 eV too narrow, and can close."], "caution": "Some of these results are doubtful; see the notes after them.", "structure": {"cell": {"a": 4.576, "c": 9.147}, "sites": [["Cu", "2a", 0, 0, 0], ["Cu", "4d", 0, 0.5, 0.25], ["As", "2b", 0, 0, 0.5], ["O", "8i", 0.2169, 0.2169, 0.3911]], "relaxed_in": "r²SCAN", "starting_structure": "a calculated one from the Open Quantum Materials Database"}, "values": {"static_permittivity": null, "electronic_permittivity": null, "ionic_permittivity": null, "refractive_index": null, "principal_refractive_indices": null, "birefringence": null, "reflectance_below_the_gap": null, "electronic_polarisability_Å3_per_formula_unit": null, "static_permittivity_tensor": null, "electronic_permittivity_tensor": null, "born_charges_e": null, "infrared_active_frequencies_cm-1": null, "permittivity_that_each_adds": null, "other_optical_frequencies_cm-1": null, "highest_polar_longitudinal_frequency_cm-1": null}, "ground_state": {"method": "r²SCAN", "program": "dft", "energy_above_hull_meV_per_atom": 157, "magnetic_order": "none"}, "notes_on_the_results": {"notes": ["No permittivity is given. In r²SCAN the crystal has no gap, so it screens a steady field completely.", "The crystal has no gap in r²SCAN, and a separate run found one of 0.43 eV in HSE06."]}}